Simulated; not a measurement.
{"formula": "GaN", "space_group": "P6_3mc", "property": "a dopant's or impurity's charge states, levels and formation energy", "of": {"defect": "Er on Ga's site"}, "series": ["Guests on Ga's site in GaN (P6_3mc)", "Er on Ga's site in different crystals"], "results": {"r²SCAN": {"method": {"name": "r²SCAN supercell at one k-point, searched from several starting structures in PBEsol, corrected for its size, and set against HSE06's band edges, with the energies of the states that are stable or nearly so from a larger supercell of 140 atoms, with the 4f electrons of Er held in the core, as many as Er³⁺ has", "program": "VASP 6.6.1 for the supercells and the alignment of the band edges, and our DFT code for the host's permittivities, gap in HSE06 and competing phases, with our own scripts for the search, the relaxations and the size correction", "known_error": "As it's run here, against 16 measured levels of s and p elements on a site (12 in Si or Ge), this method was 0.09 eV off on average, or 7% of the gap (34% at worst), where guessing mid-gap is 31% off. That passed our mark. It gave no value for 2 more. The tests of the method as it's run here weren't blind: the calculation, and our rules for which values count, were refined after results on those cases had been seen, though nothing was fitted to them. Any level at which the 4f shell of Er gains or loses an electron is missing, and so is any charge that needs one. Formation energies were checked only for 8 interstitial 3d metals in Si, and were 0.43 eV (16%) from measured ones on average, and mostly too low.", "formation_energies": "They are VASP's, all raised by 0.23 eV, which is our DFT code's difference from it on single points at a charge of 0, each with its own elements. That is because VASP's PAW files here are lighter."}, "values": {"host_band_gap_in_HSE06_eV": 3.21, "stable_charges": [0], "transition_levels": [], "formation_energy_with_fermi_level_at_valence_band_top_eV": {"0": -1.06}, "formation_energy_with_fermi_level_in_mid_gap_eV": -1.06, "growth_for_these_energies": {"chemical_potentials_from_elements_at_0_K_eV": {"Er": 0.0, "Ga": 0.0}}}, "bader_charges": {"method": "Bader's partition of r²SCAN's density in our DFT code, on VASP's structures and spins, in units of e. They are usually much smaller than formal charges.", "by_the_cell's_charge": {"0": {"guest": 1.91, "atom_that_it_replaces": 1.67, "nearest_neighbours": [{"element": "N", "count": 4, "mean_charge": -1.72, "in_the_perfect_crystal": -1.67}]}}}, "second_code": {"method": "Our DFT code repeated the stable states in r²SCAN as single points on VASP's structures and spins, with its own PAW files and its own energies of the elements. It then searched each for a lower electronic state, with the spin free and the atoms held. The structures, the band edges, any change in a larger supercell and any hydrogen-like estimate are taken from the first calculation, so those aren't checked.", "formation_energy_from_the_elements_in_mid_gap": {"VASP_eV": -1.29, "dft_eV": -1.06, "difference_as_percent": 17.9}, "search_by_charge": {"0": "It found no state more than 0.05 eV lower."}}}, "HSE06": {"method": {"name": "HSE06 supercell at one k-point, with the atoms relaxed from where r²SCAN left them after a search in PBEsol, and corrected for its size, with r²SCAN's changes of energy in a larger supercell of 140 atoms, with the 4f electrons of Er held in the core, as many as Er³⁺ has", "program": "Our DFT code, after the semilocal runs in VASP 6.6.1, with our own scripts for the search, the relaxations and the size correction", "known_error": "As it's run here, against 18 measured levels of s and p elements on a site (13 in Si or Ge), this method was 0.08 eV off on average, or 9% of the gap (36% at worst), and mostly too high, where guessing mid-gap is 32% off. That passed our mark. The tests of the method as it's run here weren't blind: the calculation, and our rules for which values count, were refined after results on those cases had been seen, though nothing was fitted to them. Any level at which the 4f shell of Er gains or loses an electron is missing, and so is any charge that needs one."}, "values": {"host_band_gap_eV": 3.21, "stable_charges": [0], "transition_levels": []}}, "DD-RSH-CAM": {"method": {"name": "DD-RSH-CAM supercell at one k-point, with the atoms relaxed from where r²SCAN left them after a search in PBEsol, and corrected for its size, with r²SCAN's changes of energy in a larger supercell of 140 atoms, with the 4f electrons of Er held in the core, as many as Er³⁺ has", "program": "Our DFT code, after the semilocal runs in VASP 6.6.1, with our own scripts for the search, the relaxations and the size correction", "known_error": "As it's run here, against 16 measured levels of s and p elements on a site (13 in Si or Ge), this method was 0.10 eV off on average, or 10% of the gap (42% at worst), and mostly too high, where guessing mid-gap is 31% off. That passed our mark. It gave no value for 2 more. The tests of the method as it's run here weren't blind: the calculation, and our rules for which values count, were refined after results on those cases had been seen, though nothing was fitted to them. Any level at which the 4f shell of Er gains or loses an electron is missing, and so is any charge that needs one."}, "values": {"host_band_gap_eV": 3.63, "stable_charges": [0], "transition_levels": []}}}, "agreement": "The functionals r²SCAN, HSE06 and DD-RSH-CAM agree that this defect stays neutral, with no donor or acceptor level. These results aren't independent: the hybrids start from r²SCAN's structures and spins, or from each other's, and try no other charge, and r²SCAN takes HSE06's band edges.", "formation_energy_from_the_elements_in_mid_gap": {"about": "The guest comes from its element at 0 K, and any atom that it replaces returns to its own, so no compound limits their chemical potentials. The Fermi level is in the middle of HSE06's gap, and each method has its own lowest charge there. The elements have r²SCAN's structures and magnetic orders in each method, but for weak moments and moves worth under 0.05 eV, and any change that r²SCAN found in a larger supercell is added in each. Unless it's noted otherwise, the r²SCAN and rev-vdW-DF2 values are VASP's, shifted by our DFT code's difference from it on single points in r²SCAN. The HSE06 value comes from the same code and supercells as its levels, with no dispersion forces. The rev-vdW-DF2 value comes from single points in VASP on r²SCAN's structures and spins, at each charge within 0.5 eV of the lowest in r²SCAN. HSE06's and rev-vdW-DF2's formation energies haven't been checked against measurements. The shift of VASP's values is 0.23 eV upwards. The 4f electrons of Er are held in the core, in the metal too, which may move all these values alike by some tenths of an eV.", "r²SCAN": {"program": "VASP, shifted towards our DFT code", "charge": 0, "energy_eV": -1.06}, "HSE06": {"program": "our DFT code", "charge": 0, "energy_eV": -0.87, "by_charge_with_fermi_level_at_valence_band_top_eV": {"0": -0.87}}, "rev-vdW-DF2": {"program": "VASP, shifted towards our DFT code", "charge": 0, "energy_eV": -0.84}, "agreement": {"on_the_sign": "they agree", "spread_eV": 0.22, "spread_as_percent_of_the_mean_size": 24}}, "explaining_quantities": {"about": "These are for the first supercell, and the charges that came out stable, except those whose energy is only an estimate. Each functional relaxes from the last one's structure, and stops once it's predicted to gain under 8 meV more (16 in r²SCAN, after its first step), so distances may be a few hundredths of an Å off its own minimum, or still the last one's. One k-point can split bonds that should be equal, by as much as 6% for a soft centre in a narrow gap, and so a splitting of that size doesn't show a real distortion. A guest's move off its site may be false too. Orbitals are Kohn–Sham ones at the supercell's one k-point, which misses the band edges, and count from that functional's own valence-band top with no correction for the cell's charge, so they aren't transition levels. The nearest atoms needn't all be bonded.", "host_band_edges_on_r²SCAN's_structure_with_the_mean_potentials_aligned": {"r²SCAN": {"valence_band_top_eV": 0.0, "conduction_band_bottom_eV": 2.33}, "HSE06": {"valence_band_top_eV": -0.56, "conduction_band_bottom_eV": 2.65}}, "host_static_permittivity_in_r²SCAN_principal_values": [9.6, 9.6, 10.6], "r²SCAN": {"moments_and_shares": "within VASP's atomic spheres", "nearest_atoms_of_the_replaced_atom_Å": {"N": [1.95, 1.95, 1.95, 1.95]}, "by_charge": {"0": {"nearest_atoms_Å": {"N": [2.15, 2.15, 2.15, 2.18]}, "guest_off_its_site_Å": 0.03, "largest_move_of_a_host_atom_Å": 0.22, "the_cell's_moment_μB": 0, "highest_filled_orbital": {"eV": -0.16, "percent_on_the_guest": 4}, "lowest_empty_orbital": {"eV": 3.37, "percent_on_the_guest": 1}}}}, "HSE06": {"moments_and_shares": "Hirshfeld's and Voronoi's, in our DFT code", "nearest_atoms_of_the_replaced_atom_Å": {"N": [1.95, 1.95, 1.95, 1.95]}, "by_charge": {"0": {"no_atom_moved_in_this_functional": true, "nearest_atoms_Å": {"N": [2.15, 2.15, 2.15, 2.18]}, "guest_off_its_site_Å": 0.03, "largest_move_of_a_host_atom_Å": 0.22, "the_cell's_moment_μB": 0, "highest_filled_orbital": {"eV": -0.21, "percent_on_the_guest": 1}, "lowest_empty_orbital": {"eV": 4.26, "percent_on_the_guest": 1}}}}, "DD-RSH-CAM": {"moments_and_shares": "Hirshfeld's and Voronoi's, in our DFT code", "nearest_atoms_of_the_replaced_atom_Å": {"N": [1.95, 1.95, 1.95, 1.95]}, "by_charge": {"0": {"nearest_atoms_Å": {"N": [2.14, 2.15, 2.16, 2.19]}, "guest_off_its_site_Å": 0.03, "largest_move_of_a_host_atom_Å": 0.22, "the_cell's_moment_μB": 0, "highest_filled_orbital": {"eV": -0.22, "percent_on_the_guest": 1}, "lowest_empty_orbital": {"eV": 4.8, "percent_on_the_guest": 1}}}}}, "structure": {"host": {"relaxed_in": "r²SCAN", "relaxed_by": "our DFT code", "cell": {"a": 3.184, "c": 5.184}, "sites": [["Ga", "2b", "1/3", "2/3", 0], ["N", "2b", "1/3", "2/3", 0.3768]], "starting_structure": "a calculated one from the Materials Project"}, "defect_in_r²SCAN": {"supercell_vectors_Å": [[9.552, 0.0, 0.0], [4.776, 8.272, 0.0], [0.0, 0.0, 10.369]], "the_16_nearest_atoms_from_the_guest_by_charge_Å": {"0": [["N", -1.76, -1.02, -0.69], ["N", 1.78, -1.01, -0.68], ["N", 0.02, 2.04, -0.68], ["N", 0.0, 0.0, 2.18], ["N", 0.0, 0.0, -3.15], ["Ga", 0.01, 1.89, -2.6], ["Ga", -3.21, 0.0, 0.03], ["Ga", -1.61, -2.78, 0.03], ["Ga", 1.64, -0.94, -2.6], ["Ga", -1.63, -0.94, -2.6], ["Ga", -1.59, 2.8, 0.03], ["Ga", 1.63, -2.78, 0.03], ["Ga", 3.23, 0.0, 0.03], ["Ga", 1.61, 2.8, 0.03], ["Ga", -1.6, -0.93, 2.68], ["Ga", 0.01, 1.86, 2.68]]}}}, "notes": {"on all the methods": ["Charges from +2 to −2 were calculated, in a supercell of 72 atoms whose images lie 9.6 Å apart. There, at one mean-value k-point, away from Γ, VASP relaxed 23 defect structures with PBEsol, and then, with r²SCAN, the best at each charge that the defect held. A relaxation stops, often at its first step in the second functional, once it is predicted to gain under 4 meV more in the first or 8 meV in the second (16 after its first step), and that gain is counted. One that runs out of steps may have up to 50 meV left. The size correction (after Kumagai and Oba) uses a static permittivity of 9.6 to 10.6 by axis. Of the structures in PBEsol, 4 began from random distortions, at a charge of 0. Where PBEsol left other forms near the best there, the lowest few were relaxed in r²SCAN too. That stage found no clearly lower state that is counted.", "The 4f electrons of Er are held in the core, so any band edge, level or trapping that they would bring is left out.", "An electron that might trap itself beside it wasn't sought.", "Only the nearest neighbours are listed, so longer bonds may be left out.", "Every value leaves out spin–orbit coupling, which in r²SCAN hardly changes the host's gap.", "The host was relaxed with its symmetry kept. On a coarser k-mesh that both codes took, VASP's gap with the supercell's PAW files differs from our DFT code's in HSE06 by −0.009 eV (−0.3%), and in DD-RSH-CAM by −0.003 eV (−0.1%).", "DD-RSH-CAM's share of exact exchange comes from the electronic permittivity in r²SCAN, and wasn't made self-consistent. Fitted to the screening in the random-phase approximation on r²SCAN's bands, its inverse range is 1.44 Å⁻¹.", "The search can still miss a lower structure. In 91 settled defects of a random sample, twelve further random starting structures at each charge that they held lowered the least energy at some Fermi level by over 0.1 eV in 11, in r²SCAN's first supercell. The median of those falls was 0.4 eV (17% of the gap), and the largest 1.9 eV. Counting unstable charges too, 27 of 424 states fell by over 0.1 eV. This record's values include no such further random structures.", "To scale any error here, 0.1 eV is 3.1% of this crystal's gap in HSE06. The tests and other runs of ours that the methods' notes cite mostly used earlier builds of the programs."], "on r²SCAN": ["Aligned by the mean electrostatic potential, HSE06's valence-band top lies 0.56 eV below r²SCAN's, and its conduction-band bottom 0.32 eV above r²SCAN's, whose gap is 2.33 eV with the supercell's settings. Unless it is said below, a deep level stays put while those edges move, so its depth changes by that edge's shift.", "With r²SCAN, VASP also relaxed the states that are stable or nearly so in a larger supercell, of 140 atoms whose images lie 12.2 Å apart, and corrected them likewise. That changed their energies by −0.06 eV at 0. The results include those changes, while the structures are the first cell's. Any other charge takes the change of the nearest one that was repeated. Counting from the valence-band top, the first cell alone gave no level in the gap.", "The defect is neutral at every Fermi level, with no level in the gap.", "At a charge of 0, it has 4 N at 2.15 to 2.18 Å, where Ga had 4 N at 1.95 Å.", "With the Fermi level at the valence-band top, the formation energy is 2.00 eV at a charge of +2. By these runs that charge is never stable, and in a larger cell the defect may not keep it.", "HSE06 often makes so wide a gap too narrow, by a few tenths of an eV or, in the widest, by over 2 eV, so levels may lie further from one edge or both than is given, and one just inside the true gap may be missed. The edges' error also passes into the formation energies of charged states, and of those with a shallow or localised carrier.", "The formation energies count from the elements at 0 K, and not from a real growth, since a compound that limits that is held out so that predictions can be checked on it. So they don't tell how readily the defect forms, and may be below zero."], "on HSE06": ["Our DFT code then relaxed the perfect cell and two of the defect's structures in HSE06, on the same lattice. The perfect cell's atoms hardly moved. The valence-band top and the gap of 3.21 eV are HSE06's by our DFT code for the crystal's own cell, whose atoms were relaxed likewise, but on a k-mesh and with its symmetry kept. That hardly changed the gap.", "At each structure's end our DFT code searched for a lower electronic state, with the net spin free. The atoms were held in that search, so it can miss a state that is lower only once they have moved. For the states that count it found none more than 0.03 eV lower.", "With r²SCAN, VASP also relaxed the states that are stable or nearly so in a larger supercell, of 140 atoms whose images lie 12.2 Å apart, and corrected them likewise. That changed their energies by −0.06 eV at 0. HSE06 wasn't run in that cell, and its energies at those charges are given the same changes. Any other charge takes the change of the nearest one that was repeated.", "The defect is neutral at every Fermi level, with no level found in the gap. No positive state was found to be stable in the gap. No negative state was found to be stable in the gap.", "Counting from the valence-band top, the study from r²SCAN's energies, in the same gap, has no level in the gap.", "At a charge of 0, it has 4 N at 2.15 to 2.18 Å, where Ga had 4 N at 1.95 Å.", "The defect's own relaxation in HSE06 gained 0.01 eV at +2 and 0.00 eV at 0.", "HSE06 often makes so wide a gap too narrow, by a few tenths of an eV or, in the widest, by over 2 eV, so levels may lie further from one edge or both than is given, and one just inside the true gap may be missed."], "on DD-RSH-CAM": ["Our DFT code then relaxed the perfect cell and two of the defect's structures in DD-RSH-CAM, on the same lattice. The perfect cell's atoms hardly moved. The valence-band top and the gap of 3.63 eV are DD-RSH-CAM's by our DFT code for the crystal's own cell, whose atoms were relaxed likewise, but on a k-mesh and with its symmetry kept. That hardly changed the gap. DD-RSH-CAM's share of exact exchange falls from 100% at short range to 18% at long range, which is the inverse of the crystal's electronic permittivity, and is half way between at 0.3 Å.", "At each structure's end our DFT code searched for a lower electronic state, with the net spin free. The atoms were held in that search, so it can miss a state that is lower only once they have moved. For the states that count it found none more than 0.03 eV lower.", "With r²SCAN, VASP also relaxed the states that are stable or nearly so in a larger supercell, of 140 atoms whose images lie 12.2 Å apart, and corrected them likewise. That changed their energies by −0.06 eV at 0. DD-RSH-CAM wasn't run in that cell, and its energies at those charges are given the same changes. Any other charge takes the change of the nearest one that was repeated.", "The defect is neutral at every Fermi level, with no level found in the gap. No positive state was found to be stable in the gap. No negative state was found to be stable in the gap.", "Counting from the valence-band top, the study from r²SCAN's energies, in HSE06's gap of 3.2 eV, has no level in the gap.", "At a charge of 0, it has 4 N at 2.14 to 2.19 Å, where Ga had 4 N at 1.95 Å.", "The defect's own relaxation in DD-RSH-CAM gained 0.03 eV at +2 and 0.00 eV at 0."]}, "run_times": ["HSE06 single point, with a search for lower states, in our DFT code (72 atoms): 183 s on 8 vCPUs (AMD EPYC).", "HSE06 relaxation, with a search for lower states, in our DFT code (72 atoms): 93 s on 8 vCPUs (AMD EPYC).", "HSE06 band edges of the host in our DFT code (4 atoms): 6 s on 16 vCPUs (AMD EPYC).", "HSE06 relaxation of the host's own cell in our DFT code (4 atoms): 14 s on 8 vCPUs (Intel Xeon).", "HSE06 band edges of the host in our DFT code (4 atoms): 13 s on 8 vCPUs (AMD EPYC).", "HSE06 relaxation, with a search for lower states, in our DFT code, 2 runs (72 atoms): 14 to 20 s each on one H200.", "DD-RSH-CAM single point, with a search for lower states, in our DFT code (72 atoms): 326 s on 8 vCPUs (AMD EPYC).", "DD-RSH-CAM relaxation, with a search for lower states, in our DFT code (72 atoms): 157 s on 8 vCPUs (AMD EPYC).", "DD-RSH-CAM band edges of the host in our DFT code (4 atoms): 7 s on 16 vCPUs (AMD EPYC).", "DD-RSH-CAM relaxation of the host's own cell in our DFT code (4 atoms): 15 s on 8 vCPUs (AMD EPYC).", "DD-RSH-CAM band edges of the host in our DFT code (4 atoms): 21 s on 8 vCPUs (Intel Xeon).", "DD-RSH-CAM relaxation, with a search for lower states, in our DFT code, 2 runs (72 atoms): 29 to 33 s each on one H200.", "HSE06 single point of a reference in our DFT code, 2 runs (2 to 4 atoms): 38 to 49 s each on 8 vCPUs (AMD EPYC).", "r²SCAN single point, with a search for lower states, in our DFT code, 2 runs (72 atoms): 39 to 58 s each on 8 vCPUs (AMD EPYC).", "r²SCAN single point of a reference in our DFT code, 2 runs (2 to 4 atoms): 4 to 5 s each on 8 vCPUs (AMD EPYC)."]}